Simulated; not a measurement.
{"formula": "Ag3Ru(NH3)6(CN)6·2H2O", "space_group": "P-1", "property": "relaxed structure and formation energy", "method": {"name": "r²SCAN+rVV10", "program": "dft", "known_error": "On molecular and organic crystals with hydrogen in our tests, none with a Hubbard U, it put 14 formation energies 0.1 eV per atom below their measured enthalpies, and made volumes 5% too small, on average. Its competing phases and elements may have used any of our builds. Put on one zero, their energies agreed within 0.13 meV per atom in nine of ten, but about one magnetic run in fifty ended in another state."}, "notes": ["DFT took every step of the relaxation. No distortion of lower symmetry was looked for, except any that an order of spins or orbitals brings, so the crystal may be unstable against one.", "The hull is built from a list of measured and predicted phases of these elements, in the same method. Most of those were relaxed by a learned potential and then loosely by DFT, which in a few left the potential's cell as it was.", "In our tests the cohesive energies of 22 transition metals missed by 0.4 eV per atom on average, and a compound carries its elements' errors in proportion.", "The formation energy leaves out zero-point energy, which matters with so much hydrogen, and in our tests those of compounds rich in N–H bonds lay 0.06 to 0.19 eV per atom below their measured enthalpies.", "The cohesive energy is relative to free atoms, and not to free molecules.", "A label such as Ag1 counts that element's sites, in the structure's order.", "Our list of phases has no other structure of this formula, so none was compared.", "Without a U, the gap in r²SCAN+rVV10 of a compound with moments on an open d shell can be several times too narrow.", "The calculation leaves out spin–orbit coupling, which is strong on Ru, and can change or remove the moments, and with them the order and any gap.", "r²SCAN+rVV10 can choose the wrong magnetic order, or give one to a crystal that really has none."], "caution": "Some of these results are doubtful; see the notes after them.", "values": {"formation_energy_eV_per_atom": -0.195, "energy_above_hull_meV_per_atom": 163, "cohesive_energy_eV_per_atom": 4.04, "band_gap_eV": 0.99, "gap_is_direct": true, "least_direct_gap_eV": 0.99, "density_g_per_cm3": 2.55, "volume_Å3_per_atom": 10.2, "magnetic_order": "ferromagnetic", "kind_of_order_is_decided_in_this_method": false, "net_moment_μB_per_formula_unit": 1.0, "dimensions_of_bonding": 0, "is_polar": false, "nearest_neighbours_Å": {"O–H": 0.97, "N–H": 1.02, "C–N": 1.16, "Ag–C": 2.04, "Ru–N": 2.1}, "neighbours": {"Ag1": "2 C at 2.04 Å (180° apart) and 2 Ag at 3.05 Å", "Ag2": "2 C at 2.05 Å (175° apart), 1 N at 2.82 Å and 1 Ag at 3.05 Å [AgC₂N, flat, with angles of 91, 94 and 175°; 2 more N at 3.21 Å]", "Ru": "6 N (2 at 2.10, 2 at 2.11 and 2 at 2.12 Å) [RuN₆ octahedron]", "C1, C2 and C3": "1 N at 1.16 Å and 1 Ag at 2.04 to 2.05 Å (N–C–Ag 176 to 178°)", "O": "2 H at 0.97 and 0.98 Å (104° apart)", "N1, N3 and N4": "3 H at 1.02 to 1.03 Å and 1 Ru at 2.10 to 2.12 Å", "N2": "1 C at 1.16 Å and 1 Ag at 2.82 Å (C–N–Ag 102°)", "N5 and N6": "1 C at 1.16 Å", "H1, H6, H8, H10 and H11": "1 N at 1.02 to 1.03 Å, facing 1 N at 2.02 to 2.17 Å (N–H···N 148 to 157°)", "H2 and H5": "1 N at 1.02 Å, facing 1 O at 2.05 to 2.22 Å (N–H···O 138 to 156°)", "H3": "1 N at 1.02 Å, facing 1 O at 2.37 Å (N–H···O 164°)", "H4": "1 N at 1.02 Å, facing 1 N at 2.48 Å (N–H···N 117°)", "H7": "1 O at 0.98 Å, facing 1 N at 1.84 Å (O–H···N 173°)", "H9": "1 O at 0.97 Å, facing 1 N at 2.66 Å (O–H···N 127°)"}, "lowest_mixture_of_other_formulas": [{"formula": "C3H6N6", "space_group": "P2_1/c", "share_of_atoms": 0.38, "formation_energy_eV_per_atom": -0.23}, {"formula": "NH3", "space_group": "P2_13", "share_of_atoms": 0.261, "formation_energy_eV_per_atom": -0.365, "structure_is_from": "the Materials Project"}, {"formula": "NH4CH2O2N", "space_group": "Ibam", "share_of_atoms": 0.239, "formation_energy_eV_per_atom": -0.731, "structure_is_from": "the Materials Project"}, {"formula": "Ag", "share_of_atoms": 0.065}, {"formula": "C", "share_of_atoms": 0.033}, {"formula": "Ru", "share_of_atoms": 0.022}], "energy_above_that_mixture_meV_per_atom": 163}, "structure": {"cell": {"a": 6.967, "b": 7.892, "c": 8.874, "alpha": 88.73, "beta": 89.77, "gamma": 74.03}, "sites": [["Ag", "1a", 0, 0, 0], ["Ag", "2i", 0.439, 0.7999, 0.9683], ["Ru", "1g", 0, 0.5, 0.5], ["C", "2i", 0.0908, 0.2119, 0.0647], ["C", "2i", 0.3829, 0.9396, 0.7681], ["C", "2i", 0.4678, 0.6614, 0.1688], ["O", "2i", 0.1781, 0.9691, 0.3755], ["N", "2i", 0.0226, 0.3595, 0.7081], ["N", "2i", 0.1526, 0.3258, 0.1057], ["N", "2i", 0.1397, 0.6798, 0.5917], ["N", "2i", 0.2819, 0.3427, 0.4354], ["N", "2i", 0.3501, 0.0155, 0.653], ["N", "2i", 0.4883, 0.5852, 0.284], ["H", "2i", 0.051, 0.5588, 0.2091], ["H", "2i", 0.0463, 0.7719, 0.6572], ["H", "2i", 0.0357, 0.7455, 0.2957], ["H", "2i", 0.1665, 0.3107, 0.7438], ["H", "2i", 0.1866, 0.7513, 0.509], ["H", "2i", 0.2688, 0.2884, 0.3336], ["H", "2i", 0.237, 0.995, 0.4695], ["H", "2i", 0.2611, 0.616, 0.6554], ["H", "2i", 0.2906, 0.9367, 0.3077], ["H", "2i", 0.3431, 0.2418, 0.5095], ["H", "2i", 0.3801, 0.416, 0.4167]], "relaxed_in": "r²SCAN+rVV10", "before_relaxation": {"source": "a calculated one from the Materials Cloud three-dimensional crystals database, as copied in the data set Massive Atomic Diversity", "space_group": "P-1", "cell": {"a": 7.094, "b": 8.176, "c": 9.148, "alpha": 84.62, "beta": 89.24, "gamma": 73.71}, "sites": [["Ag", "1a", 0, 0, 0], ["Ag", "2i", 0.4285, 0.8321, 0.9905], ["Ru", "1g", 0, 0.5, 0.5], ["C", "2i", 0.0623, 0.1996, 0.0821], ["C", "2i", 0.394, 0.9615, 0.789], ["C", "2i", 0.4586, 0.6751, 0.1788], ["O", "2i", 0.2103, 0.9491, 0.4154], ["N", "2i", 0.0154, 0.3646, 0.7081], ["N", "2i", 0.0949, 0.3129, 0.1368], ["N", "2i", 0.1523, 0.6558, 0.5839], ["N", "2i", 0.2674, 0.3412, 0.4344], ["N", "2i", 0.3648, 0.0326, 0.6706], ["N", "2i", 0.4738, 0.5845, 0.2877], ["H", "2i", 0.0086, 0.5493, 0.2123], ["H", "2i", 0.0774, 0.7107, 0.6729], ["H", "2i", 0.0934, 0.6963, 0.2792], ["H", "2i", 0.1474, 0.2733, 0.7304], ["H", "2i", 0.1709, 0.7568, 0.5113], ["H", "2i", 0.2435, 0.2905, 0.339], ["H", "2i", 0.2585, 0.9865, 0.5045], ["H", "2i", 0.2893, 0.5832, 0.6241], ["H", "2i", 0.325, 0.9261, 0.3519], ["H", "2i", 0.3313, 0.2405, 0.5109], ["H", "2i", 0.3654, 0.4116, 0.4057]]}}, "notes_on_the_results": {"notes": ["The lowest orders that were compared lie within 1 meV per magnetic atom of each other, so in this method the crystal would order only below about 10 K, if at all, unless other pairs of spins couple more strongly.", "The crystal's relaxation moved far from the starting structure.", "The strongest bonds, judged by their lengths, form separate RuN₆H₁₈, Ag₃C₆N₆ and H₂O groups, and the shortest contact between those is N–H at 1.84 Å. Between atoms other than H it is O–N at 2.82 Å.", "The formation energy is relative to fcc Ag, hcp Ru, graphite, O₂ molecules, N₂ molecules and H₂ molecules.", "The magnetic order is undecided, since the lowest states are too close to rank with confidence.", "The band gap is direct, at the zone-boundary point k = (0, 0.5, 0.5). Both edges of the gap belong to the minority spin. The valence bands are as high at Γ, to within 0.01 eV. Here k is in the reciprocal axes of the conventional cell."]}, "run_times": {"relaxation_and_ground_state": ["The learned potential PET-MAD, first guess at the structure, which DFT may not use (46 atoms): 48 s on 4 vCPUs (AMD EPYC).", "r²SCAN+rVV10 single point, 35 runs: from 8 s (46 atoms, 32 k-points, light settings) to 74 s (46 atoms, 96 k-points, spin-polarised) on 16 vCPUs, summing to 17 min.", "r²SCAN+rVV10 relaxation, 11 runs (spin-polarised): from 36 s (46 atoms, 24 k-points, 8 steps) to 9.2 min (46 atoms, 48 k-points, 19 steps) on 16 vCPUs, summing to 22 min.", "r²SCAN+rVV10 single point with band energies, 2 runs (46 atoms, 120 k-points, spin-polarised): 38 s (bands at 31 k-points) and 2.7 min (bands at 157 k-points) on 16 vCPUs.", "Together these used 11 vCPU-hours."]}}